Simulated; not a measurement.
{"formula": "BiGeTe3", "space_group": "P-31m", "property": "band gap", "method": {"name": "HSE06, without phonons or spin–orbit coupling, but for the values that name the coupling", "program": "dft", "known_error": "In our tests on 56 compounds of Tl, Pb or Bi, HSE06 without spin–orbit coupling missed the measured gap by 0.5 eV on average, and was usually too wide."}, "notes": ["HSE06's band edges were sought on its k-mesh, at points where the ground state's bands lie at or near their edges, and where its own levels pointed to a narrower gap. So a place that symmetry doesn't fix is usually taken from those bands, and is only rough.", "The change that spin–orbit coupling makes to the gap is from HSE06 made self-consistent with it.", "The gap with the coupling is the one to compare with measurement.", "In our tests on 16 gaps under 4 eV, HSE06 with the coupling was 0.2 eV narrower than measured on average, and it can be 1 eV narrower in an ionic crystal.", "Coordinates of k are in the reciprocal axes of the conventional cell."], "caution": "Some of these results are doubtful; see the notes after them.", "values": {"band_gap_eV": 0.75, "gap_type": "indirect, but nearly direct", "valence_top_at": "A", "conduction_bottom_at": "near k = (0.34, 0.33, 0.07)", "least_direct_gap_eV": 0.76, "least_direct_gap_at": "A", "band_gap_with_spin_orbit_eV": 0.08, "gap_type_with_spin_orbit": "direct, or nearly so", "least_direct_gap_with_spin_orbit_eV": 0.08}, "structure": {"cell": {"a": 7.359, "c": 7.258}, "sites": [["Bi", "2c", "1/3", "2/3", 0], ["Ge", "2e", 0, 0, 0.1661], ["Te", "6k", 0.3349, 0, 0.277]], "relaxed_in": "r²SCAN+rVV10", "starting_structure": "a calculated one, made by putting other elements into a structure from the Materials Project or the Crystallography Open Database and relaxing it with the learned potential PET-OMat"}, "ground_state": {"method": "r²SCAN+rVV10", "program": "dft", "energy_above_hull_meV_per_atom": 0, "band_gap_eV": 0.49, "band_gap_with_spin_orbit_eV": 0.0, "magnetic_order": "none"}, "notes_on_the_results": {"notes": ["In so narrow a gap the coupling may have inverted the bands, which this calculation doesn't check."]}, "run_times": {"this_property": ["HSE06 single point with band energies, 3 runs (10 atoms): from 11 s (12 k-points, bands at 2 k-points) to 37 s (4×4×4 k-mesh, bands at 1 k-point) on 16 vCPUs (AMD EPYC), summing to 63 s.", "HSE06+SOC single point with band energies, 3 runs (10 atoms, 3×3×3 k-mesh): from 1.8 min (bands at 2 k-points) to 2.0 min (bands at 3 k-points) on 32 vCPUs (AMD EPYC), summing to 5.7 min.", "Together these used 3.3 vCPU-hours."]}}